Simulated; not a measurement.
{"formula": "Ge7Si9", "space_group": "Pm", "property": "orbital make-up of the electronic states", "method": {"name": "r²SCAN, with Löwdin's projections of the states", "program": "our DFT code", "known_error": "In our tests on 61 crystals, our DFT code and VASP agreed within 0.05 eV on a centre and 1 point on a share nine times in ten, but another choice of orbitals often changes a share by 10 to 60% of itself, and typically moves a centre by 0.1 eV, or by 0.3 for an early metal's d and 0.7 for a metal's p."}, "notes": ["Our DFT code projects the states on free atoms' orbitals, made orthogonal by Löwdin's method, and our own script averages over energy, so counts and shares are approximate.", "A shell's centre is the mean energy of the middle 80% of its filled states, over all its element's atoms, and its marks are the means around their 10% and 90% points. Its count includes its share of the bonds, so a formally empty shell has one too.", "Energies are from the valence-band top, and states are counted down to −17 eV. A shell may have gaps between its marks, so its centre is a mean and needn't be a level. Weight in a distant band can pull a mark far out, and the centre too.", "The shares of the highest filled and the lowest empty state are means over any states that are degenerate with them. Those within 0.3 eV can differ, since a flatter band nearby can outweigh that state.", "The rest of the states lies in shells that aren't named, such as most elements' outer s, or in no orbital, as between the atoms."], "structure": {"cell": {"a": 5.534, "b": 3.914, "c": 31.312, "beta": 89.98}, "sites": [["Ge", "1a", 0, 0, 0], ["Ge", "1a", -0.0007, 0, 0.2492], ["Ge", "1a", -0.0011, 0, 0.5006], ["Ge", "1a", -0.0005, 0, 0.7494], ["Ge", "1a", 0.7393, 0, 0.3125], ["Ge", "1a", 0.7395, 0, 0.5642], ["Ge", "1a", 0.751, 0, 0.0647], ["Ge", "1a", 0.7498, 0, 0.814], ["Ge", "1a", 0.9892, 0, 0.3768], ["Ge", "1b", 0.2397, 0.5, 0.8778], ["Ge", "1b", 0.24, 0.5, 0.6261], ["Ge", "1b", 0.2502, 0.5, 0.3763], ["Ge", "1b", 0.489, 0.5, 0.0646], ["Ge", "1b", 0.4895, 0.5, 0.813], ["Si", "1a", 0.7399, 0, 0.4392], ["Si", "1a", 0.7406, 0, 0.9384], ["Si", "1a", 0.7417, 0, 0.1875], ["Si", "1a", 0.7403, 0, 0.6878], ["Si", "1a", 0.9883, 0, 0.6268], ["Si", "1a", 0.9896, 0, 0.8776], ["Si", "1a", 0.9987, 0, 0.1275], ["Si", "1b", 0.2414, 0.5, 0.1279], ["Si", "1b", 0.2506, 0.5, 0.0006], ["Si", "1b", 0.2496, 0.5, 0.7493], ["Si", "1b", 0.2508, 0.5, 0.25], ["Si", "1b", 0.25, 0.5, 0.5007], ["Si", "1b", 0.4897, 0.5, 0.3122], ["Si", "1b", 0.4886, 0.5, 0.563], ["Si", "1b", 0.4982, 0.5, 0.1883], ["Si", "1b", 0.4989, 0.5, 0.4394], ["Si", "1b", 0.4983, 0.5, 0.6882], ["Si", "1b", 0.4992, 0.5, 0.9395]], "relaxed_in": "r²SCAN", "starting_structure": "a calculated one from the Open Quantum Materials Database"}, "values": {"filled_shells": {"Ge 4s": {"electrons_per_atom": 1.3, "centre_eV": -9.36, "lower_mark_eV": -11.9, "upper_mark_eV": -5.1}, "Ge 4p": {"electrons_per_atom": 2.8, "centre_eV": -3.69, "lower_mark_eV": -8.9, "upper_mark_eV": -1.3}, "Si 3p": {"electrons_per_atom": 2.7, "centre_eV": -3.89, "lower_mark_eV": -9.0, "upper_mark_eV": -1.5}}, "shares_within_0.3_eV_of_the_valence_band_top_percent": {"Ge 4p": 51, "Si 3p": 46, "the rest": 3}, "shares_within_0.3_eV_of_the_conduction_band_bottom_percent": {"Si 3p": 36, "Ge 4p": 23, "Ge 4s": 17, "the rest": 25}, "shares_of_the_highest_filled_state_percent": {"Ge 4p": 59, "Si 3p": 38, "the rest": 3}, "shares_of_the_lowest_empty_state_percent": {"Si 3p": 33, "Ge 4p": 25, "Ge 4s": 20, "the rest": 22}}, "ground_state": {"method": "r²SCAN", "program": "our DFT code", "energy_above_hull_meV_per_atom": 8, "magnetic_order": "none"}, "notes_on_the_results": {"notes": ["The remaining notes are on the crystal's structure and ground state.", "At its size, the gap in r²SCAN is typically 20 to 40% too narrow, by our tests, and can be under half the real one."]}, "run_times": {"this_property": ["Our DFT code, r²SCAN single point with density of states (32 atoms, 144 k-points, 420-point k-mesh for the density of states): 4.9 min on 16 vCPUs (AMD EPYC)."]}}